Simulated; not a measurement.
{"series": "Ions by the loss of F from RuOₙF, in the gas", "what_changes": "the number of O ligands, n", "about": "These values are gathered from the members' own records, and the series may have further members that aren't given here. A pair of members is compared in the methods that have both. The methods disagree on it if two put it in opposite orders, each by more than any stated margin, and it's otherwise too close to tell if one is within that margin. Signs are counted likewise. A percentage is null where the mean size is within the margin. Agreement between methods doesn't show that they're right.", "quantities": [{"quantity": "the threshold at 0 K of dissociative attachment, with the electron on what is lost, in eV", "methods_and_checks": ["A threshold is the least energy that an electron has to bring for the parts at rest, with no barrier or resonance calculated, and a negative one means that the step gives out energy. Single points in PySCF, in a triple-zeta basis with diffuse functions (quadruple zeta for CCSD(T)), on ωB97X-D3(BJ) structures, with a shared spin–orbit shift and, unless the value is vertical, zero-point energy. A member may never have been made. Each ion has the lowest form that any start reached. Other isomers weren't searched for, and may lie lower. Thresholds of attachment aren't checked against measurements."], "members": [{"member": "e⁻ + RuF → Ru + F⁻", "note": "The spin–orbit shift, which is only rough for a transition metal's ions, is 0.17 eV for this value. One determinant may give only part of the spin–orbit lowering of the free Ru, so thresholds that produce it may be too high.", "ωB97M-V": 1.22, "PBE0-D3(BJ)": 0.98, "r²SCAN-D4": 1.09, "B2GP-PLYP-D3(BJ)": 0.91, "CCSD(T)": 0.92}, {"member": "e⁻ + RuOF → RuO + F⁻", "note": "The methods disagree on the spin of RuOF: the quartet is lower in r²SCAN-D4, by up to 0.03 eV. The relaxed RuOF is taken as the doublet in every method. In the reference determinant of B2GP-PLYP-D3(BJ), RuOF is a mixture of spins (⟨S²⟩ is 0.97, against 0.75 for a pure doublet), which makes B2GP-PLYP-D3(BJ) less sure.", "ωB97M-V": 1.46, "PBE0-D3(BJ)": 1.19, "r²SCAN-D4": 1.21, "B2GP-PLYP-D3(BJ)": 1.31, "CCSD(T)": 1.5}, {"member": "e⁻ + RuO2F → RuO2 + F⁻", "ωB97M-V": 0.53, "PBE0-D3(BJ)": 0.84, "r²SCAN-D4": 1.41, "B2GP-PLYP-D3(BJ)": 0.81, "CCSD(T)": 0.79}, {"member": "e⁻ + RuO3F → RuO3 + F⁻", "ωB97M-V": -0.48, "PBE0-D3(BJ)": -0.13, "r²SCAN-D4": 0.23, "B2GP-PLYP-D3(BJ)": -0.95, "CCSD(T)": -0.57}], "agreement": {"margin": 0.05, "all methods": {"on_each_member's_sign": {"agree": 3, "disagree": 1}, "on_each_pair's_order": {"agree": 4, "disagree": 2}}, "PBE0-D3(BJ) against ωB97M-V": {"on_each_member's_sign": {"agree": 4, "disagree": 0}, "on_each_pair's_order": {"agree": 6, "disagree": 0}, "mean_difference": 0.0375, "mean_absolute_difference_as_percent_of_the_mean_size": 31.7, "mean_absolute_difference_in_changes_between_members_as_percent_of_their_mean_size": 37.0}, "r²SCAN-D4 against ωB97M-V": {"on_each_member's_sign": {"agree": 3, "disagree": 1}, "on_each_pair's_order": {"agree": 4, "disagree": 2}, "mean_difference": 0.302, "mean_absolute_difference_as_percent_of_the_mean_size": 53.4, "mean_absolute_difference_in_changes_between_members_as_percent_of_their_mean_size": 65.0}, "B2GP-PLYP-D3(BJ) against ωB97M-V": {"on_each_member's_sign": {"agree": 4, "disagree": 0}, "on_each_pair's_order": {"agree": 6, "disagree": 0}, "mean_difference": -0.162, "mean_absolute_difference_as_percent_of_the_mean_size": 32.8, "mean_absolute_difference_in_changes_between_members_as_percent_of_their_mean_size": 37.0}, "CCSD(T) against ωB97M-V": {"on_each_member's_sign": {"agree": 4, "disagree": 0}, "on_each_pair's_order": {"agree": 6, "disagree": 0}, "mean_difference": -0.0225, "mean_absolute_difference_as_percent_of_the_mean_size": 18.7, "mean_absolute_difference_in_changes_between_members_as_percent_of_their_mean_size": 27.8}}}, {"quantity": "the threshold at 0 K of dissociative ionisation, in eV", "methods_and_checks": ["A threshold is the least energy that an electron has to bring for the parts at rest, with no barrier or resonance calculated, and a negative one means that the step gives out energy. Single points in PySCF, in a triple-zeta basis with diffuse functions (quadruple zeta for CCSD(T)), on ωB97X-D3(BJ) structures, with a shared spin–orbit shift and, unless the value is vertical, zero-point energy. A member may never have been made. Each ion has the lowest form that any start reached. Other isomers weren't searched for, and may lie lower. The check that follows covers only the members that are marked as within it. On 16 measured thresholds of dissociative ionisation (of halomethanes, three hydrides and three carbonyls), ωB97M-V is off by a mean of 0.25 eV (2.1%), which passes the limit of 3% that was set beforehand, as do its trends."], "members": [{"member": "e⁻ + RuF → Ru⁺ + F + 2 e⁻", "note": "One determinant may give only part of the spin–orbit lowering of the free Ru⁺, so thresholds that produce it may be too high.", "ωB97M-V": 11.44, "PBE0-D3(BJ)": 11.51, "r²SCAN-D4": 11.89, "B2GP-PLYP-D3(BJ)": 11.42, "CCSD(T)": 11.47}, {"member": "e⁻ + RuOF → RuO⁺ + F + 2 e⁻", "note": "The methods disagree on the spin of RuOF: the quartet is lower in r²SCAN-D4, by up to 0.03 eV. The relaxed RuOF is taken as the doublet in every method. The methods disagree on the spin of RuO⁺: the quartet is lower in PBE0-D3(BJ) and r²SCAN-D4, by up to 0.39 eV. The relaxed RuO⁺ is taken as the doublet in every method. Its own record has more doubts.", "ωB97M-V": 13.13, "PBE0-D3(BJ)": 13.22, "r²SCAN-D4": 13.64, "B2GP-PLYP-D3(BJ)": 13.1, "CCSD(T)": 13.37}, {"member": "e⁻ + RuO2F → RuO2⁺ + F + 2 e⁻", "ωB97M-V": 13.93, "PBE0-D3(BJ)": 13.95, "r²SCAN-D4": 14.25, "B2GP-PLYP-D3(BJ)": 14.25, "CCSD(T)": 13.97}, {"member": "e⁻ + RuO3F → RuO3⁺ + F + 2 e⁻", "note": "The double hybrid lies 1.25 eV outside the other functionals' range for this value. Either side may be wrong, as where one determinant describes a species badly. In the reference determinant of CCSD(T), RuO3⁺ is a mixture of spins (⟨S²⟩ is 0.99, against 0.75 for a pure doublet), which makes CCSD(T) and B2GP-PLYP-D3(BJ) less sure.", "ωB97M-V": 13.97, "PBE0-D3(BJ)": 13.95, "r²SCAN-D4": 14.07, "B2GP-PLYP-D3(BJ)": 15.32, "CCSD(T)": 13.73}], "agreement": {"margin": 0.05, "all methods": {"on_each_member's_sign": {"agree": 4, "disagree": 0}, "on_each_pair's_order": {"agree": 5, "disagree": 1}}, "PBE0-D3(BJ) against ωB97M-V": {"on_each_member's_sign": {"agree": 4, "disagree": 0}, "on_each_pair's_order": {"agree": 5, "disagree": 0, "too_close_to_tell": 1}, "mean_difference": 0.04, "mean_absolute_difference_as_percent_of_the_mean_size": 0.4, "mean_absolute_difference_in_changes_between_members_as_percent_of_their_mean_size": 4.5}, "r²SCAN-D4 against ωB97M-V": {"on_each_member's_sign": {"agree": 4, "disagree": 0}, "on_each_pair's_order": {"agree": 5, "disagree": 0, "too_close_to_tell": 1}, "mean_difference": 0.345, "mean_absolute_difference_as_percent_of_the_mean_size": 2.6, "mean_absolute_difference_in_changes_between_members_as_percent_of_their_mean_size": 16.2}, "B2GP-PLYP-D3(BJ) against ωB97M-V": {"on_each_member's_sign": {"agree": 4, "disagree": 0}, "on_each_pair's_order": {"agree": 5, "disagree": 0, "too_close_to_tell": 1}, "mean_difference": 0.405, "mean_absolute_difference_as_percent_of_the_mean_size": 3.3, "mean_absolute_difference_in_changes_between_members_as_percent_of_their_mean_size": 53.4}, "CCSD(T) against ωB97M-V": {"on_each_member's_sign": {"agree": 4, "disagree": 0}, "on_each_pair's_order": {"agree": 5, "disagree": 0, "too_close_to_tell": 1}, "mean_difference": 0.0175, "mean_absolute_difference_as_percent_of_the_mean_size": 1.0, "mean_absolute_difference_in_changes_between_members_as_percent_of_their_mean_size": 17.3}}}, {"quantity": "the threshold at 0 K of dissociative attachment, with the electron on what remains, in eV", "methods_and_checks": ["A threshold is the least energy that an electron has to bring for the parts at rest, with no barrier or resonance calculated, and a negative one means that the step gives out energy. Single points in PySCF, in a triple-zeta basis with diffuse functions (quadruple zeta for CCSD(T)), on ωB97X-D3(BJ) structures, with a shared spin–orbit shift and, unless the value is vertical, zero-point energy. A member may never have been made. Each ion has the lowest form that any start reached. Other isomers weren't searched for, and may lie lower. Thresholds of attachment aren't checked against measurements."], "members": [{"member": "e⁻ + RuF → Ru⁻ + F", "note": "ωB97M-V is 0.37 eV from CCSD(T) for this value, so the main value is unsure. The spin–orbit shift, which is only rough for a transition metal's ions, is 0.16 eV for this value. Its own record has more doubts.", "ωB97M-V": 3.61, "PBE0-D3(BJ)": 3.42, "r²SCAN-D4": 3.54, "B2GP-PLYP-D3(BJ)": 3.41, "CCSD(T)": 3.23}, {"member": "e⁻ + RuOF → RuO⁻ + F", "note": "The methods disagree on the spin of RuOF: the quartet is lower in r²SCAN-D4, by up to 0.03 eV. The relaxed RuOF is taken as the doublet in every method. In the reference determinant of B2GP-PLYP-D3(BJ), RuOF is a mixture of spins (⟨S²⟩ is 0.97, against 0.75 for a pure doublet), which makes B2GP-PLYP-D3(BJ) less sure. Its own record has more doubts.", "ωB97M-V": 3.48, "PBE0-D3(BJ)": 3.23, "r²SCAN-D4": 3.23, "B2GP-PLYP-D3(BJ)": 3.49, "CCSD(T)": 3.39}, {"member": "e⁻ + RuO2F → RuO2⁻ + F", "ωB97M-V": 1.6, "PBE0-D3(BJ)": 1.78, "r²SCAN-D4": 2.32, "B2GP-PLYP-D3(BJ)": 2.04, "CCSD(T)": 1.86}, {"member": "e⁻ + RuO3F → RuO3⁻ + F", "note": "In the reference determinant of B2GP-PLYP-D3(BJ), RuO3⁻ is a mixture of spins (⟨S²⟩ is 0.97, against 0.75 for a pure doublet), which makes B2GP-PLYP-D3(BJ) less sure.", "ωB97M-V": -0.33, "PBE0-D3(BJ)": -0.05, "r²SCAN-D4": 0.52, "B2GP-PLYP-D3(BJ)": -0.04, "CCSD(T)": -0.03}], "agreement": {"margin": 0.05, "all methods": {"on_each_member's_sign": {"agree": 3, "disagree": 1}, "on_each_pair's_order": {"agree": 5, "disagree": 1}}, "PBE0-D3(BJ) against ωB97M-V": {"on_each_member's_sign": {"agree": 3, "disagree": 0, "too_close_to_tell": 1}, "on_each_pair's_order": {"agree": 6, "disagree": 0}, "mean_difference": 0.005, "mean_absolute_difference_as_percent_of_the_mean_size": 10.0, "mean_absolute_difference_in_changes_between_members_as_percent_of_their_mean_size": 14.3}, "r²SCAN-D4 against ωB97M-V": {"on_each_member's_sign": {"agree": 3, "disagree": 1}, "on_each_pair's_order": {"agree": 6, "disagree": 0}, "mean_difference": 0.312, "mean_absolute_difference_as_percent_of_the_mean_size": 21.0, "mean_absolute_difference_in_changes_between_members_as_percent_of_their_mean_size": 29.9}, "B2GP-PLYP-D3(BJ) against ωB97M-V": {"on_each_member's_sign": {"agree": 3, "disagree": 0, "too_close_to_tell": 1}, "on_each_pair's_order": {"agree": 5, "disagree": 1}, "mean_difference": 0.135, "mean_absolute_difference_as_percent_of_the_mean_size": 10.4, "mean_absolute_difference_in_changes_between_members_as_percent_of_their_mean_size": 16.1}, "CCSD(T) against ωB97M-V": {"on_each_member's_sign": {"agree": 3, "disagree": 0, "too_close_to_tell": 1}, "on_each_pair's_order": {"agree": 5, "disagree": 1}, "mean_difference": 0.0225, "mean_absolute_difference_as_percent_of_the_mean_size": 11.4, "mean_absolute_difference_in_changes_between_members_as_percent_of_their_mean_size": 17.4}}}]}